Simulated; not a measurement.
{"formula": "CaZrNi2As2", "space_group": "P6_3/mmc", "property": "band gap", "method": {"name": "HSE06, without phonons or spin–orbit coupling", "program": "dft", "known_error": "In our tests HSE06 closed several narrow gaps, of up to 0.3 eV, and an optical one of 0.75 eV. A zero can also be false where the real crystal has a lower symmetry."}, "structure": {"cell": {"a": 3.962, "c": 15.479}, "sites": [["Ca", "2b", 0, 0, 0.25], ["Zr", "2a", 0, 0, 0], ["Ni", "4f", "1/3", "2/3", 0.1067], ["As", "4f", "1/3", "2/3", 0.6164]], "relaxed_in": "r²SCAN", "starting_structure": "a calculated one, made by putting other elements into a structure from the Materials Project or the Crystallography Open Database and relaxing it with the learned potential PET-OMat"}, "values": {"band_gap_eV": 0.0}, "ground_state": {"method": "r²SCAN", "program": "dft", "energy_above_hull_meV_per_atom": 0, "band_gap_eV": 0.0, "magnetic_order": "none"}, "run_times": {"this_property": ["HSE06 single point with band energies (12 atoms, 98 k-points, bands at 6 k-points): 61 s on 16 vCPUs (AMD EPYC)."]}}